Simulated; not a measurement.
{"material": "amorphous Ge₁₃Si₁₀Se₇₇", "family": "chalcogenide glasses", "design": {"Ge": 13, "As": 0, "Sb": 0, "Si": 10, "Ga": 0, "chalcogens": {"Se": 100}}, "nominal_atomic_percent": {"Ge": 13, "Si": 10, "Se": 77.0}, "method": "A learned potential (a NEP fitted to r²SCAN-D3) cooled 16 melts of about 400 atoms from 1400 K at 0.5 K/ps in LAMMPS. The melts were cooled under 0.1 GPa, which was then released. The densities and neighbours are the potential's, at 300 K, over the 16 that stayed amorphous. The mean coordination counts an atom's neighbours, which lie within 1.18 times the sum of the covalent radii. The neighbours are counted in the same way. The rest are means over small cells, which the potential quenched faster. r²SCAN-D3 in the DFT code relaxed the atoms without spin, in a cell whose volume the potential had set, and HSE06 was run on the result. A gap lies between a cell's highest filled and lowest empty levels at Γ. The gap without tail states leaves about four orbitals per hundred atoms out of each band. The formation energy is from the elements' crystals, with no correction. The quench is many orders of magnitude faster than any real melt's, and the glass has no hydrogen or pores, so a deposited film may be denser or lighter. This composition may crystallise or unmix when it is really melted. In tests r²SCAN-D3 lowered the potential's resting cells by 20 to 75 meV/atom, so the potential's structures are approximate.", "check_against_measurements": {"summary": "This method's density was compared with 44 bulk chalcogenide glasses. It was 5% low on average and 12% low at worst, and a change between any two was off by 4.4% (root mean square). Between like glasses of one series it did no better than keeping the volume of an atom constant. The error follows the composition, for a reason that is unchecked. Ge–As–Se glasses with at most 25% Ge and at least 60% Se were 6 to 10% too light and GeS₂ 12%, while selenides with 33 to 40% Ge were within 2%, glasses with Ga within about 3%, and tellurides 0 to 5% too light. The number density is the same quantity over the known mean mass, so it has the same errors. No deposited film was compared, and nor was any gap, formation energy or coordination number.", "properties": {"density": {"bar": "met", "least_change_taken_as_resolved": "13%"}, "number density": {"bar": "met", "least_change_taken_as_resolved": "13%"}}}, "density_g_per_cm3": {"mean": 3.696, "standard_error": 0.016}, "atoms_per_nm3": {"mean": 30.47, "standard_error": 0.13}, "mean_coordination": {"mean": 2.462, "standard_error": 0.001}, "formation_energy_ev_per_atom": {"mean": -0.173, "standard_error": 0.003}, "r2scan_gap_ev": {"mean": 1.048, "standard_error": 0.191}, "r2scan_gap_without_tail_states_ev": {"mean": 1.844, "standard_error": 0.039}, "hse06_gap_ev": {"mean": 1.536, "standard_error": 0.256}, "hse06_gap_without_tail_states_ev": {"mean": 2.46, "standard_error": 0.046}, "each_glass_density_g_per_cm3": [3.64, 3.774, 3.696, 3.704, 3.738, 3.764, 3.537, 3.631, 3.626, 3.753, 3.68, 3.702, 3.718, 3.684, 3.755, 3.741], "neighbours": {"Ge": {"Si": {"number": 0.001, "distance_angstrom": 2.655}, "Se": {"number": 4.0, "distance_angstrom": 2.384}}, "Si": {"Ge": {"number": 0.002, "distance_angstrom": 2.655}, "Si": {"number": 0.003, "distance_angstrom": 2.558}, "Se": {"number": 4.0, "distance_angstrom": 2.294}}, "Se": {"Ge": {"number": 0.675, "distance_angstrom": 2.384}, "Si": {"number": 0.519, "distance_angstrom": 2.294}, "Se": {"number": 0.808, "distance_angstrom": 2.371}}}, "small_cells": {"asked": 6, "relaxed": 6, "with_hse06": 6, "whose_relaxation_ended_early": 0, "with_crystalline_order": 0}, "run_times": ["a learned potential's quench at 0.5 K/ps in LAMMPS, 4 melts to a run, 4 runs (400 atoms): 5,566 to 5,975 s each on 4 vCPUs (AMD EPYC).", "a learned potential's quench of 6 small cells in LAMMPS (79 atoms): 259 s on 4 vCPUs (AMD EPYC).", "r²SCAN-D3 relaxation, 6 runs (79 to 81 atoms): 252 to 713 s each on 16 vCPUs (AMD EPYC, Intel Xeon).", "r²SCAN-D3 single point, 6 runs (79 to 81 atoms): 9 to 46 s each on 16 vCPUs (AMD EPYC, Intel Xeon).", "HSE06 single point, 6 runs (79 to 81 atoms): 40 to 54 s each on 16 vCPUs (AMD EPYC, Intel Xeon)."]}